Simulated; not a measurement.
{"formula": "Fe5Ga2Si", "space_group": "I4/mmm", "property": "plasma frequency and Fermi velocity", "method": {"name": "r²SCAN", "program": "The DFT code and BoltzTraP2 26.3.1", "known_error": "In our tests on 28 metals, its plasma frequencies missed the measured ones by 13% in the median and were mostly too high, most of all in the magnets Fe and FeSn, at 1.7 and 2.6 times the measured."}, "notes": ["BoltzTraP2 interpolated the bands from 670 irreducible k-points. The sums over the Fermi surface are at 300 K, without spin–orbit coupling. The plasma frequency is Drude's, unscreened. All electrons are taken to have one mean free path λ, which isn't calculated. Correlations that make electrons heavier are left out.", "These are the figures of the magnetic order that is given, and can change much with that order.", "The remaining notes are on the crystal's structure and ground state.", "r²SCAN puts the magnetic metals Cr, Fe and Co too low in energy beside many of their compounds, so one that has been made can seem unstable, most of all where that element is among its competing phases.", "r²SCAN can give a metal moments that are too large, or that the real one lacks, and can choose the wrong order."], "caution": "The crystal's structure or ground state is in some doubt; see the notes after the results.", "values": {"plasma_frequency_eV": 3.15, "rms_fermi_velocity_1e5_m_per_s": 2.88, "resistivity_times_mean_free_path_1e-16_ohm_m2": 15.5, "lowest_plasma_frequency_eV": 2.69, "highest_plasma_frequency_eV": 3.35, "resistivity_times_mean_free_path_along_best_axis_1e-16_ohm_m2": 14.2, "resistivity_times_mean_free_path_along_worst_axis_1e-16_ohm_m2": 19.1}, "structure": {"cell": {"a": 3.634, "c": 14.821}, "sites": [["Fe", "2a", 0, 0, 0], ["Fe", "8g", 0, 0.5, 0.1213], ["Ga", "4e", 0, 0, 0.2464], ["Si", "2b", 0, 0, 0.5]], "relaxed_in": "r²SCAN", "starting_structure": "a calculated one from the Alexandria database"}, "ground_state": {"method": "r²SCAN", "program": "dft", "energy_above_hull_meV_per_atom": 46, "magnetic_order": "antiferromagnetic"}, "notes_on_the_results": {"notes": ["The plasma frequency is 3.35 eV in the ab plane and 2.69 along c, with a root mean square of 3.15. On their own k-mesh, these sums have 0.56 states per eV and atom at the Fermi level.", "The resistivity times λ is 14.2 × 10⁻¹⁶ Ω m² in the ab plane and 19.1 along c, with a harmonic mean of 15.5.", "The remaining notes are on the crystal's structure and ground state.", "The crystal's relaxation moved far from the starting structure."]}, "run_times": {"this_property": ["r²SCAN single point with band energies, 8 runs (16 atoms, 484 k-points, spin-polarised): from 19 s (bands at 56 k-points) to 69 s (bands at 320 k-points) on 16 vCPUs (AMD EPYC), summing to 5.5 min.", "BoltzTraP2, band interpolation and Boltzmann transport, 4 runs (16 atoms, 12 bands): from 4 s (275 irreducible k-points) to 7 s (670 irreducible k-points) on 4 vCPUs (Intel Xeon), summing to 21 s.", "Together these used 89 vCPU-minutes."]}}